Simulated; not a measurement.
{"material": "amorphous Si oxynitride with 37% N", "nominal_atomic_percent": {"N": 23.23, "O": 39.56, "Si": 37.21}, "how_its_cells_were_made": "The learned potential PET-MAD-S 1.6 cooled 6 melts of about 100 atoms (starting temperature 3900 to 4300 K) at 85 to 94 K/ps, with its pressure corrected to DFT's, to 45% of their starting temperature, and then to 300 K in a few ps. VASP, in r²SCAN+rVV10 without spin, then relaxed each glass's atoms and volume at 0 K. Springs kept the hot anions from pairing. So fast a quench leaves more disorder than a real glass has, and the composition may really crystallise or unmix.", "cell": "Number 5 of 6. One cell's values scatter about the glass's.", "atoms_in_the_cell": {"N": 22, "O": 39, "Si": 36}, "structure": {"method": "A learned potential's quench, last relaxed in r²SCAN+rVV10 by our DFT code.", "cubic_cell_side_angstrom": 10.93, "positions_angstrom": {"N": [[4.1, 4.89, 10.62], [7.59, 5.54, 6.88], [6.37, 9.46, 3.4], [6.73, 6.12, 10.19], [2.69, 3.79, 2.07], [5.18, 4.85, 8.41], [10.42, 3.42, 5.2], [4.73, 7.79, 5.39], [8.58, 2.41, 9.6], [0.64, 0.85, 6.25], [3.71, 4.98, 4.28], [8.15, 4.72, 4.18], [8.74, 2.84, 2.77], [3.38, 6.81, 7.53], [6.82, 2.82, 7.55], [8.89, 0.7, 7.44], [2.11, 2.71, 4.81], [0.94, 5.2, 3.65], [6.06, 0.68, 9.09], [8.72, 7.49, 0.81], [0.51, 7.6, 1.89], [4.25, 7.34, 9.94]], "O": [[10.7, 9.44, 7.55], [0.72, 7.02, 7.93], [3.9, 1.22, 6.96], [4.72, 2.5, 4.89], [6.33, 0.39, 6.43], [2.41, 8.9, 0.48], [0.16, 3.38, 9.49], [10.77, 8.16, 10.04], [9.65, 4.62, 8.03], [9.17, 7.34, 8.09], [9.96, 6.07, 5.83], [6.58, 8.94, 9.86], [3.23, 0.35, 4.51], [10.85, 1.39, 3.63], [2.23, 1.17, 2.01], [2.31, 4.91, 8.66], [5.9, 4.72, 5.55], [1.4, 5.15, 6.24], [9.2, 4.98, 10.54], [1.52, 5.09, 0.11], [7.3, 7.24, 4.74], [5.88, 7.52, 7.88], [6.48, 10.69, 0.85], [5.21, 6.85, 3.25], [10.74, 9.73, 1.05], [8.44, 10.74, 10.08], [2.48, 7.33, 3.93], [4.37, 10.87, 2.19], [4.51, 9.65, 7.5], [5.99, 3.75, 3.02], [7.51, 5.1, 1.46], [2.31, 2.67, 10.57], [4.93, 8.58, 1.22], [1.93, 9.79, 2.89], [6.27, 3.25, 10.36], [10.78, 0.61, 8.99], [0.24, 2.58, 1.26], [3.0, 6.56, 1.55], [7.99, 2.08, 5.22]], "Si": [[1.56, 3.96, 9.88], [7.57, 1.43, 6.65], [7.35, 5.75, 5.24], [9.2, 0.89, 9.14], [0.13, 5.02, 5.22], [1.93, 2.49, 1.22], [1.88, 6.1, 7.43], [0.54, 2.0, 5.12], [8.88, 3.21, 4.54], [7.54, 4.14, 2.68], [6.83, 10.47, 10.23], [10.6, 0.15, 7.36], [5.69, 4.73, 10.08], [2.34, 4.1, 3.76], [3.69, 7.9, 0.51], [2.98, 5.03, 0.9], [10.17, 8.16, 0.66], [9.15, 5.95, 7.29], [5.64, 9.87, 2.0], [2.99, 0.07, 2.94], [4.57, 8.04, 7.06], [5.06, 3.94, 4.33], [9.54, 3.85, 9.46], [6.01, 8.07, 4.13], [6.85, 2.27, 9.2], [5.13, 0.23, 7.52], [10.57, 8.12, 8.46], [5.95, 7.53, 9.52], [3.42, 1.66, 5.43], [3.96, 6.71, 4.29], [8.14, 6.07, 0.28], [10.2, 2.19, 2.43], [3.86, 5.86, 8.99], [6.33, 4.43, 7.24], [1.44, 6.67, 2.86], [1.23, 9.15, 1.6]]}}, "density": {"method": "The volume that VASP's r²SCAN+rVV10 gave after the learned potential's quench.", "known_error": "It was 4% from the measured density (root mean square) in 45 oxide glasses and dense films.", "g_per_cm3": 2.47}, "thermal_conductivity": {"method": "Calculated by the harmonic theory of Allen and Feldman, in r²SCAN+rVV10 without spin, by our plane-wave PAW DFT code. That relaxed the cell's atoms again at its volume, to 0.003 eV/Å, and found its force constants by perturbation theory, at 500 eV and Γ. They were interpolated to 4×4×4 wavevectors, with the long-ranged forces of the Born charges. A mode's diffusivity sums its couplings to the others by the heat flux, and we gave that sum's delta function a Gaussian's standard deviation of 1.7 meV, which is four spacings of the lower half of the modes. The modes have Bose–Einstein statistics, and the structure is frozen at every temperature. Anharmonicity, the long free paths of sound waves, any electrons' heat and a film's interfaces are left out.", "known_error": "It usually reads low, and it failed its check on films. For about 55 bulk oxide glasses at room temperature, it gave a median 0.8 of the measured value, and 0.65 to 1.1 for eight in ten. About a quarter of those were measured as diffusivities, which we multiplied by our own heat capacities. For 19 oxide and nitride films the median was 0.8 too, but that range was 0.5 to 1.6, and it predicted the changes between one laboratory's films no better than assuming none. In–Zn and In–Ga–Zn oxides read 0.45 to 0.75, and no oxide of Hf or Zr could be checked. Other temperatures are nearly unchecked, and the cold values can be much lower still, as Si₃N₄'s was at 100 K.", "at_300_k_w_per_m_k": 0.93, "along_x_y_and_z_at_300_k_w_per_m_k": [0.897, 0.984, 0.909], "by_temperature_w_per_m_k": {"100 K": 0.399, "150 K": 0.597, "200 K": 0.742, "250 K": 0.849, "300 K": 0.93, "400 K": 1.04, "500 K": 1.11, "600 K": 1.16}}, "dielectric_response": {"method": "Perturbation theory in r²SCAN+rVV10 by our DFT code, on a shifted 2×2×2 mesh, with the ions' part from the harmonic modes at Γ. One soft mode can dominate that part in a cell.", "known_error": "These weren't themselves checked against measurements. In 356 oxide cells both constants were a median 2% above those of a method in VASP, whose static constant erred by about 25% against measured oxides. That one was 1.6 to 1.8 times too high for five of nine films with much La or Zr, and only 0.4 to 0.6 of the four highest measured constants, those of Nb₂O₅, SrTa₂O₆, LaLuO₃ and a bismuth borate.", "electronic_dielectric_constant": 2.72, "static_dielectric_constant": 5.71, "mean_born_charges_e": {"N": -2.07, "O": -1.75, "Si": 3.16}}, "run_times": ["r²SCAN+rVV10 relaxation, perturbation theory with a field and Allen–Feldman sums in our DFT code (97 atoms): 330 s on 16 vCPUs (AMD EPYC)."]}